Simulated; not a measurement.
{"formula": "La2Ir5Ga2", "space_group": "R-3m", "property": "optical response and colour of a metal", "method": {"name": "r²SCAN", "program": "dft", "known_error": "In our tests on 21 metals, its reflectance near 633 nm missed the measured one by 4 percentage points in the median, but by 19 to 28 in copper, TiN and AuAl₂, and in an earlier test by 38 in VN."}, "notes": ["The spectrum is that of independent particles, without local fields or spin–orbit coupling. The free electrons' damping isn't calculated, but taken as 0.1 eV. The transitions between bands are smeared by 0.1 eV, and their lifetimes, which would smooth peaks and dips, are left out.", "A reflectance is a flat surface's at normal incidence, and the colour is that of its mirror reflection in daylight. They and ε are means over polarisations. The film is free-standing and has that mean ε, and the sunlight is AM1.5G. The sphere is far smaller than the wavelength, and a value for a range is a mean over photon energy.", "r²SCAN misplaces the f levels of La, so the transitions from or to them are unreliable.", "The lowest plasmon is taken as the first energy at which ε₁ rises through zero with an ε₂ under 2, or under 5 if that zero is sharp. The strongest peak of energy loss can lie far higher. Over 8 eV ε₁ often grazes zero, so the plasmon can be many eV wide, and another zero could have counted. Its energy hasn't been tested against measurement."], "values": {"unscreened_plasma_energy_of_free_electrons_eV": 2.46, "least_unscreened_plasma_energy_over_polarisations_eV": 2.33, "polarisation_of_plasmon_and_onset": "along c", "lowest_plasmon_eV": 12.56, "interband_onset_eV": null, "reflectance_percent": {"450 nm": 56, "550 nm": 60, "633 nm": 63, "650 nm": 63}, "permittivity_at_633_nm": {"ε1": -5.1, "ε2": 23}, "interband_ε2": {"0.5 eV": 101, "0.75 eV": 68, "1 eV": 51, "1.25 eV": 48, "1.5 eV": 39, "2 eV": 22, "3 eV": 12, "5 eV": 7.7}, "plasmonic_quality_−ε1/ε2_at_633_nm": 0.23, "colour_CIELAB": {"L*": 82, "a*": 0, "b*": 4, "C*": 4}, "sunlight_absorbed_by_an_opaque_piece_percent": 37, "daylight_through_a_10_nm_film_percent": 21, "width_of_hyperbolic_range_eV": 0.0, "absorption_of_a_small_sphere_in_water_um2_per_um3": {"400 to 700 nm": 15, "700 to 1350 nm": 3.5}, "mean_interband_ε2_from_800_to_2500_nm": 58}, "structure": {"cell": {"a": 5.577, "c": 36.324}, "sites": [["La", "6c", 0, 0, 0.3527], ["La", "6c", 0, 0, 0.4504], ["Ir", "3a", 0, 0, 0], ["Ir", "9d", 0.5, 0, 0.5], ["Ir", "18h", 0.165, 0.835, 0.7248], ["Ga", "6c", 0, 0, 0.112], ["Ga", "6c", 0, 0, 0.2202]], "relaxed_in": "r²SCAN", "starting_structure": "a guess, made by putting other elements into another crystal's structure, and relaxing or resizing it with learned potentials"}, "ground_state": {"method": "r²SCAN", "program": "dft", "energy_above_hull_meV_per_atom": 0, "magnetic_order": "none"}, "notes_on_the_results": {"notes": ["The free electrons' plasma energy is 2.46 eV (2.3 across c and 2.7 along c). The plasmon is given for light polarised along c, where the crystal conducts best. That polarisation's ε₁ first rises through zero at 0.20 eV, but with an ε₂ of 294 that is too damped to count as a plasmon. The lowest zero that is sharp, or has little loss, is the plasmon at 12.56 eV.", "For light polarised along c, the ε₂ of the transitions between bands is already over 1 at 0.3 eV, the lowest energy that is looked at, so no onset is given. A clear window, in which it stays under 1 just above the plasmon, is looked for only where the plasmon lies under 5 eV.", "At 633 nm, by axis, ε is 1.4 + 26i across c and −18 + 17i along c. Depending on the polarisation, it reflects 57% across c and 75% along c, a contrast of 18 points.", "The absorption of a small sphere of it in water has no strong, clear peak between 0.5 and 5 eV, but rises to 55 μm² per μm³ by 5 eV. The sphere's plasmon needs ε₁ near −3.5 and a small ε₂.", "From 0.52 eV to 1.49 eV, ε₁ is negative for one polarisation and positive for another, and that is the widest of several such stretches. But to count as hyperbolic it has to be larger in size than ε₂ in both, and no such range is 0.05 eV wide. Within that stretch it comes nearest at 1.24 eV, where ε is 7.8 + 37i across c and −15 + 71i along c."]}, "run_times": {"this_property": ["r²SCAN single point with independent-particle optics (18 atoms, 242 k-points, 121-point k-mesh for the optics, 329 bands, k·p interpolation between the k-points): 80 s on 16 vCPUs (AMD EPYC)."]}}